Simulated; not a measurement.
{"formula": "TlCuPaS4", "space_group": "P2_1/m", "property": "electric field gradients and quadrupole couplings", "method": {"name": "r²SCAN", "program": "dft", "known_error": "In our tests on 74 crystals, 83 quadrupole couplings of various elements lay typically 10% from the measured ones, and within 25% four times in five, though small ones can be far off."}, "notes": ["The gradients are for atoms at rest. Vzz is the tensor's principal value of largest size. A coupling is the size of eQVzz/h, for the isotope's tabulated quadrupole moment Q (Stone, IAEA, INDC(NDS)-0833, 2021). A site's number counts its element's sites in the structure's order.", "Spin–orbit coupling is left out, which can move the gradients at and beside Tl and Pa. In our tests it moved some heavy elements' by next to nothing, and Bi's in Bi₂Se₃ by over half.", "We haven't compared a gradient at Tl with measurement, so the known error doesn't cover it.", "The remaining notes are on the crystal's structure and ground state.", "Few compounds of Pa have been made, so a missing competing phase is likelier than usual."], "caution": "Some of these results are doubtful; see the notes after them.", "values": {"sites": {"Tl": {"Vzz_1e21_V_per_m2": -8.48, "asymmetry": 0.25}, "Cu": {"Vzz_1e21_V_per_m2": -4.23, "asymmetry": 0.8, "Vzz_axis": "at 66° to its shortest bond (to S)", "isotope": "63Cu", "quadrupole_coupling_size_MHz": 22.5, "highest_NQR_line_MHz": 12.4}, "Pa": {"Vzz_1e21_V_per_m2": null}, "S1": {"Vzz_1e21_V_per_m2": -3.73, "asymmetry": 0.33, "isotope": "33S", "quadrupole_coupling_size_MHz": 6.26, "highest_NQR_line_MHz": 3.19}, "S2": {"Vzz_1e21_V_per_m2": 5.05, "asymmetry": 0.56, "isotope": "33S", "quadrupole_coupling_size_MHz": 8.47, "highest_NQR_line_MHz": 4.45}, "S3": {"Vzz_1e21_V_per_m2": 13.1, "asymmetry": 0.24, "isotope": "33S", "quadrupole_coupling_size_MHz": 22.0, "highest_NQR_line_MHz": 11.1}}}, "structure": {"cell": {"a": 6.667, "b": 5.572, "c": 8.984, "beta": 107.88}, "sites": [["Tl", "2e", 0.2408, 0.25, 0.4499], ["Cu", "2e", 0.7418, 0.25, 0.8228], ["Pa", "2e", 0.2339, 0.25, 0.9407], ["S", "2e", 0.9294, 0.25, 0.0821], ["S", "2e", 0.9513, 0.25, 0.6679], ["S", "4f", 0.4807, 0.5158, 0.8008]], "relaxed_in": "r²SCAN", "starting_structure": "a calculated one from the Alexandria database"}, "ground_state": {"method": "r²SCAN", "program": "dft", "energy_above_hull_meV_per_atom": 12, "magnetic_order": "none"}, "notes_on_the_results": {"notes": ["In 10²¹ V/m², Vzz comes out as +28.5 (asymmetry 0.48) at Pa. That isn't given as a value, since the f shell may be partly filled, and this calculation can't be relied on for which of its orbitals are filled.", "By Löwdin's projections, Cu's d orbitals hold 9.66 electrons, and dxy + dx²−y² − (dxz + dyz)/2 − dz² is −0.03, with z along the axis of Vzz. These counts move charge from anions to cations, so they compare only between sites with like neighbours, and to about 0.03 electron. A positive imbalance makes Vzz more positive, but uneven p orbitals, which aren't counted, often outweigh it.", "At Tl, S1, S2 and S3, a coarser mesh of k-points may change the gradient by up to a quarter, or by 0.04 × 10²¹ V/m² where it is small.", "Where the asymmetry is near 1, Vzz's sign and axis say little."]}, "run_times": {"this_property": ["r²SCAN single point with electric field gradients, 2 runs (14 atoms): 19 s (288 k-points) and 55 s (576 k-points) on 16 vCPUs.", "r²SCAN single point (14 atoms, 288 k-points): 31 s on 16 vCPUs (Intel Xeon).", "Together these used 28 vCPU-minutes."]}}